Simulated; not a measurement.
{"formula": "Rb2BaO2", "space_group": "P-3m1", "property": "effective masses", "method": {"name": "r²SCAN+rVV10 without spin–orbit coupling or phonons, as the bare bands' conductivity masses, averaged over each edge's carriers at 300 K", "program": "The DFT code and BoltzTraP2 26.3.1", "known_error": "We have no test on bands as narrow as its holes', whose masses depend strongly on the functional, and whose real carriers often hop as small polarons, while in our tests the electrons' masses of 12 semiconductors were 8% off HSE06's."}, "notes": ["A carrier's mass is the harmonic mean over directions.", "The distance to the next band is the least at one k-point, among the states within 0.1 eV of the edge.", "Values are capped at 50 mₑ. A heavier mass is only rough, and the interpolation's noise can make it far too light.", "The remaining notes are on the crystal's structure and ground state.", "The gap in r²SCAN+rVV10 is typically 20 to 30% too narrow, by our tests."], "caution": "The crystal's structure or ground state is in some doubt; see the notes after the results.", "values": {"electron_mass_mₑ": 0.46, "electron_masses_by_direction_mₑ": {"in the ab plane": 0.46, "along c": 0.47}, "electron_density_of_states_mass_mₑ": 0.44, "effective_density_of_conduction_states_at_300_K_per_cm3": 7.4e+18, "conduction_bottom_at": "Γ", "distance_to_the_next_conduction_band_eV": 2.77, "hole_mass_mₑ": 5.1, "hole_masses_by_direction_mₑ": {"in the ab plane": 3.5, "along c": "over 50"}, "hole_density_of_states_mass_mₑ": 12, "effective_density_of_valence_states_at_300_K_per_cm3": 1e+21, "valence_top_at": "M", "distance_to_the_next_valence_band_eV": 0.07}, "structure": {"cell": {"a": 4.031, "c": 8.594}, "sites": [["Rb", "2d", "1/3", "2/3", 0.3347], ["Ba", "1a", 0, 0, 0], ["O", "2d", "1/3", "2/3", 0.8221]], "relaxed_in": "r²SCAN+rVV10", "starting_structure": "a calculated one from the Alexandria database"}, "ground_state": {"method": "r²SCAN+rVV10", "program": "dft", "energy_above_hull_meV_per_atom": 48, "magnetic_order": "none"}, "notes_on_the_results": {"notes": ["Holes, whose edge lies at M: 3.47 mₑ in the ab plane and 85 along c, with a harmonic mean of 5.11. Their density-of-states mass, with all bands and valleys, is 12.0 mₑ. At the edge's own wavevector, the next band lies 0.16 eV lower. Among the states within 0.1 eV of the edge, that vertical distance falls to about 0.07 eV.", "The remaining notes are on the crystal's structure and ground state.", "The crystal's relaxation moved far from the starting structure.", "The crystal's relaxation began in space group C2/m with 5 atoms in the primitive cell, and ended within 0.03 Å of the higher symmetry of space group P-3m1.", "Another structure of this formula, one from Alexandria in space group P2_1/c, lies 14 meV per atom below the crystal."]}, "run_times": {"this_property": ["r²SCAN+rVV10 single point with band energies, 3 runs (5 atoms, 72 k-points): from 6 s (bands at 31 k-points) to 10 s (bands at 205 k-points) on 4 vCPUs (Intel Xeon), summing to 25 s.", "r²SCAN+rVV10 single point with band energies, 2 runs (5 atoms, 72 k-points, bands at 320 k-points): 6 to 8 s each on 16 vCPUs (Intel Xeon).", "BoltzTraP2, band interpolation and Boltzmann transport (5 atoms, 4 bands, 254 irreducible k-points): 6 s on 4 vCPUs (AMD EPYC).", "Together these used 5.8 vCPU-minutes."]}}